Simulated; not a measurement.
{"conductor": "W2N (fcc metal with ordered N in half of its octahedral holes)", "space_group": "I4_1/amd (141)", "shape": "a free-standing (100) film", "atoms_in_the_bare_cut's_repeat": "W8N4", "nominal_thickness_nm_at_r²SCAN's_lattice": 0.43, "series": ["The (100) films of W2N (fcc metal with ordered N in half of its octahedral holes)"], "about": "The ballistic conductance counts the channels that are open along the current, with the atoms at rest. It's the most that this perfect periodic structure could pass, with ideal contacts, and isn't a resistivity: a real line conducts far less once it's longer than a mean free path, and roughness can scatter its surface's states most.", "method": "Plane-wave PAW DFT in VASP, in r²SCAN, PBEsol, RPBE and PBEsol+SOC, at 450 eV, with the datasets N and W_sv, about 15 Å of vacuum and no dipole correction. The structure is r²SCAN's, and in PBEsol and RPBE it's scaled evenly to that method's own bulk volume, without being relaxed again. PBEsol+SOC adds spin–orbit coupling to PBEsol's converged potential, without further self-consistency. The self-consistent run, which gives the work function, has a Gaussian smearing of 0.06 eV, and k-points that span 60 Å or more. In its fixed potential we took the bands and their slopes at 586 k-points in r²SCAN, on a mesh that is 3 times as fine near the Fermi level. Our own script then continued each level linearly across its cell of that mesh, found the chemical potential at 300 K, and averaged the number of open channels over the electrons' energies. The bulk's values are calculated likewise, along the same direction. The nominal thickness is that of a layer that holds the conductor's atoms at the bulk's mean volume for an atom. The excess energy is at 0 K, over as much of the bulk crystal as its atoms make. 1 fΩ m² is 10⁻¹⁵ Ω m², and one quantum is 77.5 µS.", "structure_found_by": "It's a flat cut through the crystal. It keeps r²SCAN's bulk lattice along its plane, in the shortest repeat. PBEsol relaxed all its atoms, both as cut and from a shaken start with no symmetry. The shaken one ended no lower, to within 5 meV, so r²SCAN then relaxed the other. Longer repeats and other packings weren't searched, so it needn't be the lowest form, and a real film might reconstruct or break up. r²SCAN's relaxation has 0.1 eV of smearing, and k-points that span 40 Å or more. With those it also tried a start with parallel moments and one with mixed signs. No moment of 0.1 μB stayed that lowers the cell by 3 meV, so the final runs start with no spin.", "tests": "Our sums gave free electrons' exact conductance within 1% in one, two and three dimensions, but they can miscount at a node or a small gap, usually upwards, unless the mesh there is very fine. Several metals' bulk conductances are within about 1% of those that a second code, our DFT code, gave by another method, and CoSi's and CuAl2's within 3%. A finer mesh moved most tested bulks' by at most about 1%. In seven films, of Cu, Ru, Mo, NiAl, MoP, CoSi and NbAs, a cutoff of 600 eV, 5 Å more vacuum, denser k-points or a finer mesh for the bands moved r²SCAN's conductance by at most 1.1%, its excess energy by 0.4% and its work function by 0.03 eV (0.7%). ", "lab_check": "The conductance hasn't been checked against measurements. The work functions missed our check, on 24 clean faces of ten elements, in films of 1.5 nm or more, against Derry, Kern and Worth's recommended values (as arXiv:1902.07811 quotes them). On average r²SCAN's were 0.28 eV (5.9%) off, PBEsol's 0.20 eV (4.2%) and RPBE's 0.41 eV (8.7%), mostly too low, where our mark was 5%. Their changes between faces were 38 to 43% off, against a mark of 35%, though about 89% had the right sign.", "results": {"r²SCAN": {"ballistic_conductance_along": {"[010]": {"in_quanta_of_2e2_over_h_per_nm_of_width": 6.21, "per_area_of_the_cross_section_per_fOhm_m2": 1.12, "the_bulk's_per_fOhm_m2": 0.879, "over_the_bulk's": 1.27, "quanta_with_the_chemical_potential_shifted_by_eV": {"-0.2": 6.37, "-0.1": 6.26, "+0.1": 5.7, "+0.2": 3.98}, "conductivity_over_the_bulk's_if_all_states_had_one_lifetime": 1.22}, "[001]": {"in_quanta_of_2e2_over_h_per_nm_of_width": 5.33, "per_area_of_the_cross_section_per_fOhm_m2": 0.961, "the_bulk's_per_fOhm_m2": 0.722, "over_the_bulk's": 1.33, "quanta_with_the_chemical_potential_shifted_by_eV": {"-0.2": 5.49, "-0.1": 5.55, "+0.1": 4.43, "+0.2": 3.21}, "conductivity_over_the_bulk's_if_all_states_had_one_lifetime": 1.18}}, "density_of_states_at_the_chemical_potential_per_eV_and_atom_of_the_conductor": 0.731, "the_bulk's_density_of_states": 0.504, "work_function_eV": 4.25, "excess_energy_eV_per_atom": 0.68, "excess_energy_per_nominal_surface_J_m2": 1.94}, "PBEsol": {"lengths_scaled_by": 0.9955, "ballistic_conductance_along": {"[010]": {"in_quanta_of_2e2_over_h_per_nm_of_width": 6.5, "per_area_of_the_cross_section_per_fOhm_m2": 1.18, "the_bulk's_per_fOhm_m2": 0.917, "over_the_bulk's": 1.28, "quanta_with_the_chemical_potential_shifted_by_eV": {"-0.2": 6.53, "-0.1": 6.26, "+0.1": 5.43, "+0.2": 4.5}, "conductivity_over_the_bulk's_if_all_states_had_one_lifetime": 1.16}, "[001]": {"in_quanta_of_2e2_over_h_per_nm_of_width": 5.6, "per_area_of_the_cross_section_per_fOhm_m2": 1.01, "the_bulk's_per_fOhm_m2": 0.744, "over_the_bulk's": 1.36, "quanta_with_the_chemical_potential_shifted_by_eV": {"-0.2": 5.74, "-0.1": 5.55, "+0.1": 4.35, "+0.2": 3.55}, "conductivity_over_the_bulk's_if_all_states_had_one_lifetime": 1.15}}, "density_of_states_at_the_chemical_potential_per_eV_and_atom_of_the_conductor": 0.848, "the_bulk's_density_of_states": 0.529, "work_function_eV": 4.38, "excess_energy_eV_per_atom": 0.756, "excess_energy_per_nominal_surface_J_m2": 2.17}, "RPBE": {"lengths_scaled_by": 1.0084, "ballistic_conductance_along": {"[010]": {"in_quanta_of_2e2_over_h_per_nm_of_width": 6.39, "per_area_of_the_cross_section_per_fOhm_m2": 1.14, "the_bulk's_per_fOhm_m2": 0.883, "over_the_bulk's": 1.29, "quanta_with_the_chemical_potential_shifted_by_eV": {"-0.2": 6.53, "-0.1": 6.34, "+0.1": 5.44, "+0.2": 4.18}, "conductivity_over_the_bulk's_if_all_states_had_one_lifetime": 1.18}, "[001]": {"in_quanta_of_2e2_over_h_per_nm_of_width": 5.48, "per_area_of_the_cross_section_per_fOhm_m2": 0.98, "the_bulk's_per_fOhm_m2": 0.722, "over_the_bulk's": 1.36, "quanta_with_the_chemical_potential_shifted_by_eV": {"-0.2": 5.57, "-0.1": 5.55, "+0.1": 4.37, "+0.2": 3.35}, "conductivity_over_the_bulk's_if_all_states_had_one_lifetime": 1.16}}, "density_of_states_at_the_chemical_potential_per_eV_and_atom_of_the_conductor": 0.84, "the_bulk's_density_of_states": 0.553, "work_function_eV": 4.12, "excess_energy_eV_per_atom": 0.579, "excess_energy_per_nominal_surface_J_m2": 1.62}, "PBEsol+SOC": {"lengths_scaled_by": 0.9955, "ballistic_conductance_along": {"[010]": {"in_quanta_of_2e2_over_h_per_nm_of_width": 5.18, "per_area_of_the_cross_section_per_fOhm_m2": 0.938, "the_bulk's_per_fOhm_m2": 0.89, "over_the_bulk's": 1.05, "quanta_with_the_chemical_potential_shifted_by_eV": {"-0.2": 4.83, "-0.1": 4.5, "+0.1": 4.93, "+0.2": 4.18}, "conductivity_over_the_bulk's_if_all_states_had_one_lifetime": 0.983}, "[001]": {"in_quanta_of_2e2_over_h_per_nm_of_width": 3.57, "per_area_of_the_cross_section_per_fOhm_m2": 0.646, "the_bulk's_per_fOhm_m2": 0.707, "over_the_bulk's": 0.913, "quanta_with_the_chemical_potential_shifted_by_eV": {"-0.2": 4.41, "-0.1": 3.6, "+0.1": 3.47, "+0.2": 3.05}, "conductivity_over_the_bulk's_if_all_states_had_one_lifetime": 0.642}}, "density_of_states_at_the_chemical_potential_per_eV_and_atom_of_the_conductor": 0.796, "the_bulk's_density_of_states": 0.569}}, "agreement_on_the_conductance_per_area": {"[010]": {"range_across_methods_as_percent_of_their_mean": 22, "it_is": "above the bulk's in every method"}, "[001]": {"range_across_methods_as_percent_of_their_mean": 41, "it_is": "above the bulk's in some methods, and below it in others"}}, "inside_the_film": {"about": "In r²SCAN. The shares of the conductance along [010] weigh each state by its projections on the atoms' spheres, which favour d orbitals.", "layers": 2, "spacings_of_the_top_layers_in_the_bulk_and_here_A": [[2.148, 2.086]], "percent_of_the_conductance_by_layer_from_the_top": [["W4N2", 50.0], ["W4N2", 50.0]]}, "structure_in_r²SCAN": {"repeat_A": [[4.2964, 0.0, 0.0], [0.0, 7.8595, 0.0]], "currents'_directions": {"[010]": [1.0, 0.0, 0.0], "[001]": [0.0, 1.0, 0.0]}, "atoms_A": [["N", 0.0, 5.902, 7.323], ["N", 2.148, 3.922, 7.323], ["W", 2.148, 9.615, 7.723], ["W", 0.0, 3.554, 7.475], ["W", 0.0, 8.069, 7.723], ["W", 2.148, 6.27, 7.475], ["N", 2.148, 9.832, 9.777], ["N", 0.0, 7.852, 9.777], ["W", 0.0, 5.685, 9.377], ["W", 2.148, 7.484, 9.625], ["W", 2.148, 4.139, 9.377], ["W", 0.0, 2.341, 9.625]]}, "run_times": ["r²SCAN relaxation of a bulk crystal, in VASP, 2 runs (6 atoms): 112 to 322 s each on 16 vCPUs (AMD EPYC).", "r²SCAN bands of a bulk crystal, in VASP (6 atoms): 611 s on 32 vCPUs (AMD EPYC).", "PBEsol relaxation of a bulk crystal, in VASP, 2 runs (6 atoms): 56 to 221 s each on 16 vCPUs (AMD EPYC).", "PBEsol bands of a bulk crystal, in VASP (6 atoms): 318 s on 32 vCPUs (AMD EPYC).", "RPBE relaxation of a bulk crystal, in VASP, 2 runs (6 atoms): 102 to 159 s each on 16 vCPUs (AMD EPYC).", "RPBE bands of a bulk crystal, in VASP (6 atoms): 230 s on 32 vCPUs (AMD EPYC).", "PBEsol bands with spin–orbit coupling of a bulk crystal, in VASP (6 atoms): 969 s on 32 vCPUs (AMD EPYC).", "PBEsol relaxation of a film, in VASP, 2 runs (12 atoms): 317 to 656 s each on 16 vCPUs (AMD EPYC).", "r²SCAN relaxation of a film, in VASP (12 atoms): 848 s on 16 vCPUs (Intel Xeon).", "r²SCAN single point of a film, in VASP, 2 runs (12 atoms): 818 to 1,124 s each on 16 vCPUs (AMD EPYC, Intel Xeon).", "r²SCAN bands of a film, in VASP (12 atoms): 7,317 s on 16 vCPUs (AMD EPYC).", "r²SCAN single point of a bulk crystal, in VASP (6 atoms): 335 s on 16 vCPUs (AMD EPYC).", "PBEsol bands of a film, in VASP (12 atoms): 3,618 s on 16 vCPUs (AMD EPYC).", "PBEsol single point of a bulk crystal, in VASP (6 atoms): 143 s on 16 vCPUs (AMD EPYC).", "RPBE bands of a film, in VASP (12 atoms): 2,581 s on 16 vCPUs (AMD EPYC).", "RPBE single point of a bulk crystal, in VASP (6 atoms): 239 s on 16 vCPUs (AMD EPYC).", "PBEsol bands with spin–orbit coupling of a film, in VASP (12 atoms): 20,385 s on 16 vCPUs (AMD EPYC)."]}